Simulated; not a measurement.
{"formula": "LaNiC2", "space_group": "Cc", "property": "optical response and colour of a metal", "method": {"name": "r²SCAN", "program": "dft", "known_error": "In our tests on 21 metals, its reflectance near 633 nm missed the measured one by 4 percentage points in the median, but by 19 to 28 in copper, TiN and AuAl₂, and in an earlier test by 38 in VN."}, "notes": ["The spectrum is that of independent particles, without local fields or spin–orbit coupling. The free electrons' damping isn't calculated, but taken as 0.1 eV. The transitions between bands are smeared by 0.1 eV, and their lifetimes, which would smooth peaks and dips, are left out.", "A reflectance is a flat surface's at normal incidence, and the colour is that of its mirror reflection in daylight. They and ε are means over polarisations. The film is free-standing and has that mean ε, and the sunlight is AM1.5G. The sphere is far smaller than the wavelength, and a value for a range is a mean over photon energy.", "r²SCAN misplaces the f levels of La, so the transitions from or to them are unreliable.", "The lowest plasmon is taken as the first energy at which ε₁ rises through zero with an ε₂ under 2, or under 5 if that zero is sharp. The strongest peak of energy loss can lie far higher. Over 8 eV ε₁ often grazes zero, so the plasmon can be many eV wide, and another zero could have counted. Its energy hasn't been tested against measurement."], "caution": "The crystal's structure or ground state is in some doubt; see the notes after the results.", "structure": {"cell": {"a": 5.468, "b": 5.486, "c": 7.526, "beta": 102.86}, "sites": [["La", "4a", 0, 0.0801, 0], ["Ni", "4a", 0.0567, 0.4252, 0.6977], ["C", "4a", 0.3328, 0.1804, 0.7778], ["C", "4a", 0.481, 0.0779, 0.9277]], "relaxed_in": "r²SCAN", "starting_structure": "a calculated one from the Alexandria database"}, "values": {"unscreened_plasma_energy_of_free_electrons_eV": 2.25, "least_unscreened_plasma_energy_over_polarisations_eV": 1.89, "polarisation_of_plasmon_and_onset": "in the direction in which the crystal conducts best", "lowest_plasmon_eV": 13.42, "interband_onset_eV": null, "reflectance_percent": {"450 nm": 40, "550 nm": 42, "633 nm": 43, "650 nm": 43}, "permittivity_at_633_nm": {"ε1": 9.7, "ε2": 16}, "interband_ε2": {"0.5 eV": 34, "0.75 eV": 25, "1 eV": 15, "1.25 eV": 10, "1.5 eV": 7.3, "2 eV": 16, "3 eV": 11, "5 eV": 5.3}, "colour_CIELAB": {"L*": 71, "a*": -1, "b*": 2, "C*": 2}, "sunlight_absorbed_by_an_opaque_piece_percent": 58, "daylight_through_a_10_nm_film_percent": 31, "width_of_hyperbolic_range_eV": 0.0, "absorption_of_a_small_sphere_in_water_um2_per_um3": {"400 to 700 nm": 15, "700 to 1350 nm": 7.3}, "mean_interband_ε2_from_800_to_2500_nm": 17}, "ground_state": {"method": "r²SCAN", "program": "dft", "energy_above_hull_meV_per_atom": 15, "magnetic_order": "none"}, "notes_on_the_results": {"notes": ["The free electrons' plasma energy is 2.25 eV (2.7 at 21° from a, 2.1 along b and 1.9 at 34° from c). The plasmon is given for light polarised in the direction in which the crystal conducts best. That polarisation's ε₁ first rises through zero at 1.29 eV, but with an ε₂ of 9.5 that is too damped to count as a plasmon. The lowest zero that is sharp, or has little loss, is the plasmon at 13.42 eV.", "Up to 8 eV, the mean ε₂ of the transitions between bands has a local peak of 16 at 2.0 eV. For light polarised in the direction in which the crystal conducts best, the ε₂ of the transitions between bands is already over 1 at 0.3 eV, the lowest energy that is looked at, so no onset is given. A clear window, in which it stays under 1 just above the plasmon, is looked for only where the plasmon lies under 5 eV.", "At 633 nm, by axis, ε is 6.0 + 12i along b, 8.1 + 13i along a and 15 + 23i perpendicular to the ab plane. Depending on the polarisation, the reflectance runs from 39 to 51%, a contrast of 12 points.", "Between 0.5 and 5 eV, a small sphere of it in water absorbs with its most prominent peak at 1.32 eV, where its cross-section for each volume is 10 μm² per μm³ and ε is 0.48 + 8.6i for the polarisation that absorbs most. By 5 eV that cross-section has risen further, to 49. The sphere's plasmon needs ε₁ near −3.5 and a small ε₂.", "From 6.79 eV to 8 eV, the highest that is looked at, ε₁ is negative for one polarisation and positive for another, and that is the widest of several such stretches. But to count as hyperbolic it has to be larger in size than ε₂ in both, and no such range is 0.05 eV wide. Within that stretch it comes nearest at 7.41 eV, where ε is −1.2 + 4.9i at 29° from c and 1.5 + 6.4i at 16° from a.", "The remaining notes are on the crystal's structure and ground state.", "The crystal lies 15 meV per atom above another structure of this formula, one from the Materials Project in space group Amm2."]}, "run_times": {"this_property": ["r²SCAN single point with independent-particle optics (8 atoms, 605 k-points, 107 bands, k·p interpolation between the k-points): 2.2 min on 4 vCPUs (AMD EPYC)."]}}